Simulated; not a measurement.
{"material": "amorphous SiO₂/largely crystalline HfO₂ with an oxide layer of 75% Gd and 25% Sr", "family": "dipole layers between amorphous silica and largely crystalline hafnia", "design": {"dopant": "Sr", "codopant": "Gd", "share": 75}, "added_cations_1e14_per_cm2": {"Gd": 5.44, "Sr": 1.81}, "method": "Learned potentials made this structure. NEP89 quenched the two films, and PET-MAD relaxed them, and then, with every mass set to 25 u, melted the middle of the stack at 5000 K, held it at 3200 K for 4.5 ps, cooled it to 1400 K in 9 ps and then to 100 K, and relaxed it. r²SCAN in VASP at 420 eV (PAW, Γ point, dipole correction) then relaxed it for up to 12 steps, towards 0.12 eV/Å. Atoms tagged 0 stayed where the potentials put them, and those tagged 2 moved as one body. A threshold shift is the vacuum step of a blank, which is the same stack with a layer of HfO₂, less this stack's. The learned potential is poor for open 4f shells, so it melted Y in place of Gd, and only the DFT relaxation tells the two apart. There Gd is trivalent, with its 4f electrons held in the core, so their levels are left out of the gap. Our DFT code has no PAW file of Eu, Gd or Yb with 4f in the core, so VASP calculated these cells. The undoped ones are our DFT code's.", "check_against_measurements": "This method missed its check: for six elements, differences between mean shifts were 0.32 V off, where 0.25 was allowed and predicting no change gives 0.44. That supports a large change's direction, and not its size. The other quantities are unchecked. Measured with Gd alone, in other stacks: about −0.35 V from a cap of unknown dose, though +0.11 V without the gate's silicon overlayer (Caraveo-Frescas et al., Applied Physics Letters, 2012). Measured with Sr alone, in other stacks: the most negative of five caps of unknown dose (Kirsch et al., Applied Physics Letters, 2008), whose shifts were 0.25 to 0.6 V in size (Sivasubramani et al., VLSI Symposium 2007).", "limits": "There is no silicon channel, gate metal or fixed charge, and the layer was put at the interface by hand. The potentials have no explicit long-range electrostatics. PET-MAD's energies favour large dipoles more than r²SCAN's do, so it probably exaggerates differences between layers. The slab's free faces can set its gap. The melt's height is fixed by an assumed volume for each oxide, which the added thickness mostly repeats.", "note": "This is one small glass. Its step scatters from glass to glass by 0.6 to 1.2 V, depending on the layer, so only the mean of many is a prediction. A state's shares are of its weight inside VASP's PAW spheres, and another division would give other shares.", "zero_of_the_shifts": "The blank only adds HfO₂ to HfO₂, which should shift nothing, yet its vacuum step lies 0.26 ± 0.05 V from that of the stack with no layer, for an unknown cause. So the zero of these shifts is unsure by about that much, and those from the blank were mostly more negative than the measured ones.", "threshold_shift_of_all_cells_V": {"mean": -0.618, "standard_error": 0.074, "cells": 128, "mean_from_the_stack_with_no_layer": -0.353}, "r2SCAN": {"vacuum_step_hafnia_less_silica_eV": -0.416, "slab_gap_eV": 3.778, "highest_filled_state_shares": {"O": 0.94, "Si": 0.0, "Hf": 0.06, "Gd": 0.0, "Sr": 0.0}, "lowest_empty_state_shares": {"O": 0.23, "Si": 0.02, "Hf": 0.2, "Gd": 0.52, "Sr": 0.02}, "threshold_shift_V": -1.264, "largest_force_left_eV_per_angstrom": 0.865, "dopants": {"Gd": {"effective_coordination_number": 5.04, "oxygen_bond_angstrom": 2.271, "share_of_its_oxygens_on_Si": 0.48, "share_of_its_oxygens_on_Hf": 0.64}, "Sr": {"effective_coordination_number": 4.43, "oxygen_bond_angstrom": 2.518, "share_of_its_oxygens_on_Si": 0.3, "share_of_its_oxygens_on_Hf": 0.7}}, "Si_O_Si_bridges": 39, "oxygens_on_one_Si": 18, "O_O_bonds": 0}, "structure_from_the_learned_potentials": {"cell_angstrom": [10.5, 10.5, 29.0], "elements": "O O Si O O Si O Si Si O O O Si O O O O O O O O O O Si O O O O O Si Si O Si Si O O O O Si O O O O Si Si O Si Si Si O O Si Si O Si O O O Si O O O Si O Si O O Si O O O Si O O Hf O O O Hf O Hf O O O O O O Hf O O Hf O O O O O Hf O Hf O Hf O Hf O Hf Hf O Hf Hf Hf O Hf O O Hf O O Hf O Hf O Hf O O O O O O O O Hf Hf O Hf O O O O Hf O Hf O O O Gd Gd O Gd Gd O O Gd Gd O Sr O O O O Sr O O O", "tags": "1011100100000111101111000110011001011110001000101000001011010010000110101212212112111221121111211222112222122221212121221122122111121112222112121111111111111111111", "positions_angstrom": [[6.597, 7.033, 11.075], [4.267, 9.809, 8.678], [2.298, 1.549, 11.556], [5.791, 8.502, 15.278], [0.834, 2.26, 11.501], [1.011, 0.326, 6.631], [6.202, 9.382, 6.758], [9.142, 9.378, 12.213], [4.406, 6.244, 7.1], [1.91, 1.123, 5.53], [3.037, 5.492, 7.49], [6.726, 3.792, 5.07], [10.164, 8.204, 6.518], [1.178, 6.59, 9.8], [9.336, 8.136, 13.224], [2.2, 0.149, 12.399], [9.366, 3.983, 10.668], [7.624, 4.59, 7.488], [2.31, 9.122, 10.27], [8.679, 0.061, 13.25], [3.331, 2.496, 12.344], [2.784, 1.15, 10.05], [8.337, 10.475, 7.748], [10.288, 6.881, 9.06], [7.386, 8.302, 8.797], [1.822, 4.056, 9.238], [7.897, 9.206, 11.19], [5.408, 3.419, 7.352], [9.9, 5.67, 8.054], [6.886, 9.0, 16.34], [1.584, 9.285, 11.711], [10.489, 1.35, 7.336], [3.357, 1.663, 6.056], [1.96, 5.275, 10.321], [8.288, 2.269, 6.417], [1.056, 4.89, 11.705], [3.444, 5.544, 10.713], [3.436, 8.562, 17.123], [7.714, 7.822, 10.287], [9.252, 4.658, 5.566], [2.946, 2.609, 7.337], [0.332, 9.541, 5.905], [8.301, 8.137, 16.155], [2.288, 4.052, 7.666], [7.985, 3.82, 6.098], [8.599, 2.178, 9.052], [8.075, 3.02, 10.343], [4.647, 9.438, 7.137], [2.792, 10.246, 9.207], [0.233, 6.815, 5.883], [1.908, 10.267, 7.855], [6.268, 4.406, 8.341], [8.918, 1.454, 7.655], [4.84, 5.424, 5.734], [3.533, 10.055, 17.905], [10.433, 8.205, 8.132], [0.434, 7.769, 15.33], [6.706, 3.882, 9.837], [7.622, 9.087, 7.412], [9.166, 7.076, 10.223], [4.16, 0.255, 6.284], [5.475, 5.844, 8.308], [0.001, 3.628, 11.773], [4.175, 7.852, 6.89], [10.364, 5.351, 6.522], [8.543, 8.26, 6.359], [1.026, 4.237, 6.665], [4.466, 2.655, 13.516], [5.362, 3.932, 13.157], [4.233, 2.712, 5.14], [7.807, 2.258, 11.736], [5.255, 3.833, 5.755], [7.231, 0.129, 16.131], [6.809, 0.802, 23.869], [6.979, 2.591, 19.782], [6.812, 4.302, 23.879], [1.558, 0.8, 23.87], [5.817, 7.731, 20.257], [2.853, 9.542, 23.501], [7.866, 0.721, 19.02], [4.53, 4.466, 18.483], [9.579, 2.55, 22.11], [8.102, 4.38, 20.001], [2.247, 0.338, 18.392], [9.821, 10.038, 17.439], [9.251, 7.802, 23.922], [6.857, 6.048, 21.918], [5.553, 1.682, 15.893], [7.98, 3.019, 17.939], [6.854, 9.552, 21.912], [1.325, 6.26, 19.53], [0.109, 0.607, 20.226], [0.753, 7.909, 18.18], [9.162, 6.338, 18.759], [6.858, 2.558, 21.916], [4.471, 0.453, 16.93], [7.518, 6.421, 19.902], [1.606, 6.046, 21.918], [2.856, 2.546, 23.504], [6.81, 7.803, 23.871], [6.57, 9.733, 19.738], [5.44, 3.921, 20.16], [8.105, 9.548, 23.496], [4.326, 9.544, 22.11], [0.192, 0.8, 22.396], [8.106, 2.548, 23.5], [5.51, 3.168, 17.306], [8.106, 6.049, 23.503], [2.855, 6.044, 23.505], [0.191, 7.799, 22.397], [3.999, 7.796, 23.928], [4.671, 7.534, 18.47], [4.004, 4.294, 23.93], [0.031, 2.529, 17.905], [5.44, 7.796, 22.4], [0.378, 7.77, 20.43], [4.328, 6.046, 22.117], [8.995, 1.355, 17.262], [1.558, 7.796, 23.873], [0.195, 4.299, 22.4], [8.299, 8.525, 19.788], [10.137, 9.341, 19.37], [9.25, 0.796, 23.921], [9.577, 9.55, 22.104], [7.224, 2.71, 15.054], [3.998, 0.791, 23.923], [1.608, 2.556, 21.916], [2.859, 3.492, 18.28], [0.451, 4.425, 20.05], [9.631, 1.354, 15.305], [10.041, 6.924, 16.916], [5.445, 4.298, 22.404], [5.72, 0.996, 20.306], [9.541, 4.303, 18.417], [3.87, 2.855, 15.063], [4.331, 2.548, 22.116], [1.604, 9.547, 21.914], [9.254, 4.297, 23.924], [5.44, 0.796, 22.398], [6.166, 5.994, 18.403], [8.51, 2.104, 13.723], [1.561, 4.299, 23.878], [4.124, 5.738, 16.719], [9.578, 6.049, 22.114], [1.565, 2.097, 19.492], [5.134, 5.678, 11.903], [2.1, 5.688, 14.669], [0.52, 6.555, 13.465], [3.568, 7.298, 15.153], [9.161, 5.137, 16.463], [0.911, 5.41, 17.62], [2.335, 4.241, 16.212], [9.686, 9.569, 15.143], [0.014, 9.656, 11.413], [6.831, 4.926, 16.027], [9.838, 3.596, 13.256], [3.354, 6.233, 19.301], [4.611, 7.167, 13.31], [6.382, 8.738, 17.85], [5.826, 9.2, 12.934], [4.4, 9.47, 19.189], [1.783, 8.061, 12.706], [5.266, 1.23, 13.817]]}, "structure_after_r2SCAN": {"cell_angstrom": [10.5, 10.5, 29.0], "elements": "O O Si O O Si O Si Si O O O Si O O O O O O O O O O Si O O O O O Si Si O Si Si O O O O Si O O O O Si Si O Si Si Si O O Si Si O Si O O O Si O O O Si O Si O O Si O O O Si O O Hf O O O Hf O Hf O O O O O O Hf O O Hf O O O O O Hf O Hf O Hf O Hf O Hf Hf O Hf Hf Hf O Hf O O Hf O O Hf O Hf O Hf O O O O O O O O Hf Hf O Hf O O O O Hf O Hf O O O Gd Gd O Gd Gd O O Gd Gd O Sr O O O O Sr O O O", "tags": "1011100100000111101111000110011001011110001000101000001011010010000110101212212112111221121111211222112222122221212121221122122111121112222112121111111111111111111", "positions_angstrom": [[6.598, 6.944, 11.013], [4.267, 9.809, 8.678], [2.204, 1.335, 11.688], [6.712, 8.604, 14.947], [0.812, 2.186, 11.536], [1.011, 0.326, 6.631], [6.202, 9.382, 6.758], [9.251, 9.32, 12.164], [4.406, 6.244, 7.1], [1.91, 1.123, 5.53], [3.037, 5.492, 7.49], [6.726, 3.792, 5.07], [10.164, 8.204, 6.518], [1.198, 6.583, 9.735], [9.599, 8.195, 13.267], [1.913, -0.11, 12.453], [9.449, 3.996, 10.547], [7.624, 4.59, 7.488], [2.404, 8.994, 10.225], [9.056, 0.165, 13.081], [3.242, 2.138, 12.62], [2.773, 1.011, 10.187], [8.337, 10.475, 7.748], [10.288, 6.881, 9.06], [7.386, 8.302, 8.797], [1.828, 4.037, 9.226], [7.899, 9.11, 11.279], [5.408, 3.419, 7.352], [9.9, 5.67, 8.054], [7.599, 9.287, 16.054], [1.517, 8.984, 11.582], [10.489, 1.35, 7.336], [3.357, 1.663, 6.056], [2.008, 5.295, 10.263], [8.288, 2.269, 6.417], [1.162, 4.835, 11.631], [3.501, 5.568, 10.583], [3.984, 8.773, 16.858], [7.709, 7.78, 10.284], [9.252, 4.658, 5.566], [2.946, 2.609, 7.337], [0.332, 9.541, 5.905], [9.111, 8.598, 16.03], [2.288, 4.052, 7.666], [7.985, 3.82, 6.098], [8.599, 2.178, 9.052], [8.11, 3.07, 10.301], [4.647, 9.438, 7.137], [2.784, 10.187, 9.219], [0.233, 6.815, 5.883], [1.908, 10.267, 7.855], [6.268, 4.406, 8.341], [8.918, 1.454, 7.655], [4.84, 5.424, 5.734], [3.988, 10.183, 17.764], [10.433, 8.205, 8.132], [1.202, 7.982, 15.107], [6.737, 3.882, 9.812], [7.622, 9.087, 7.412], [9.153, 7.029, 10.202], [4.16, 0.255, 6.284], [5.475, 5.844, 8.308], [0.073, 3.628, 11.653], [4.175, 7.852, 6.89], [10.364, 5.351, 6.522], [8.543, 8.26, 6.359], [1.026, 4.237, 6.665], [4.557, 2.59, 13.502], [5.269, 3.85, 12.866], [4.233, 2.712, 5.14], [7.889, 2.333, 11.71], [5.255, 3.833, 5.755], [7.71, 0.465, 15.883], [7.319, 1.089, 23.521], [7.384, 2.93, 19.307], [7.322, 4.588, 23.531], [2.068, 1.087, 23.521], [6.463, 7.994, 19.901], [3.364, 9.829, 23.152], [8.295, 1.121, 18.551], [4.99, 4.758, 18.159], [10.089, 2.836, 21.762], [8.641, 4.639, 19.677], [2.628, 0.331, 18.297], [10.542, 10.445, 17.14], [9.761, 8.088, 23.573], [7.367, 6.335, 21.569], [5.972, 1.88, 15.822], [8.65, 3.46, 17.488], [7.364, 9.838, 21.564], [1.957, 6.534, 19.289], [0.528, 0.98, 19.906], [1.444, 8.119, 17.905], [9.546, 6.551, 18.254], [7.368, 2.845, 21.567], [4.842, 0.732, 16.871], [8.058, 6.662, 19.599], [2.116, 6.333, 21.569], [3.366, 2.832, 23.155], [7.32, 8.09, 23.522], [7.172, 10.019, 19.404], [5.944, 4.322, 19.873], [8.615, 9.835, 23.147], [4.836, 9.831, 21.762], [0.702, 1.086, 22.047], [8.616, 2.834, 23.151], [6.144, 3.246, 17.417], [8.616, 6.335, 23.154], [3.365, 6.33, 23.156], [0.701, 8.085, 22.048], [4.509, 8.082, 23.579], [5.316, 7.76, 18.105], [4.514, 4.581, 23.581], [0.687, 2.867, 17.498], [5.95, 8.083, 22.051], [0.841, 7.975, 20.088], [4.838, 6.333, 21.768], [9.543, 1.658, 16.973], [2.068, 8.082, 23.524], [0.705, 4.586, 22.052], [8.962, 8.944, 19.333], [10.871, 9.664, 19.03], [9.76, 1.083, 23.572], [10.087, 9.837, 21.756], [7.468, 2.984, 14.867], [4.508, 1.077, 23.574], [2.118, 2.842, 21.568], [3.386, 3.684, 18.028], [0.964, 4.7, 19.797], [10.083, 1.66, 15.016], [10.644, 7.263, 16.661], [5.955, 4.585, 22.055], [6.268, 1.27, 19.952], [10.156, 4.613, 18.201], [4.201, 2.913, 15.106], [4.841, 2.835, 21.768], [2.114, 9.833, 21.565], [9.764, 4.584, 23.575], [5.95, 1.083, 22.049], [6.773, 6.232, 18.097], [8.68, 2.173, 13.589], [2.071, 4.585, 23.53], [4.75, 5.978, 16.53], [10.088, 6.335, 21.765], [2.157, 2.302, 19.291], [5.044, 5.805, 11.962], [2.301, 5.429, 14.52], [0.475, 6.242, 13.601], [3.473, 7.234, 15.11], [9.979, 5.597, 15.701], [1.415, 5.635, 17.456], [2.318, 3.95, 16.079], [10.529, 9.871, 14.805], [-0.009, 9.401, 11.103], [7.514, 5.266, 15.836], [9.896, 3.747, 13.122], [3.948, 6.517, 19.024], [4.624, 7.413, 13.34], [6.953, 9.039, 17.524], [5.88, 9.364, 12.907], [4.948, 9.613, 18.962], [1.676, 7.697, 12.456], [5.525, 1.274, 13.81]]}, "run_times": ["melt and quench of 2 cells with the learned potential PET-MAD, 64 runs (163 atoms): 2,127 to 6,183 s each on 4 vCPUs (AMD EPYC, Intel Xeon).", "r²SCAN relaxation in VASP, 128 runs (163 atoms): 764 to 6,133 s each on 16 vCPUs (AMD EPYC, Intel Xeon).", "HSE06 single point in VASP, 4 runs (163 atoms): 1,410 to 1,821 s each on 16 vCPUs (AMD EPYC, Intel Xeon)."]}